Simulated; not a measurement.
{"material": "amorphous Al₂Ti₂O₇ on InAs", "family": "amorphous insulators on silicon, germanium and other cubic channels", "design": {"channel": "InAs", "host": "Ti", "guest": "Al", "share": 0.5, "nitrogen": 0}, "what": "one cell of amorphous Al₂Ti₂O₇", "formula": "Al20Ti20O70", "method": "Quenched from the melt with the learned potential PET-MAD, which also gave the vibrations, and relaxed with its cell in r²SCAN (our DFT code). The gap with vibrations is from one snapshot, so its difference from the gap at rest is noisy. A gap is at Γ. It passes over one filled level for every 20 anions, and up to as many empty ones that are spread over fewer than ten atoms. The optical permittivity is from r²SCAN in VASP.", "check_against_measurements": {"summary": "This method failed its check, against internal photoemission from one group on 12 channels and photoemission from seven groups on silicon. Between channels, a change in the insulator's conduction edge over the channel's valence edge was 0.68 eV off (root mean square), where 0.5 was allowed and predicting no change gives 0.70. A change of insulator was 0.69 eV off for electrons, against 0.64, and 0.87 for holes, against 0.92. Without silica, both were about twice as far off as predicting no change. Against internal photoemission, the conduction edges of insulators other than silica lay 0.5 eV too low on silicon, on average, and 0.5 eV too high on germanium. Barriers for holes were 0.7 eV too high on average, and Al₂O₃'s and HfO₂'s on silicon 0.9 to 2.3 eV too high. Nine of the alloy channels weren't compared, SiGe among them. The channel's gap, which the barrier for electrons subtracts, is unchecked, as are the density, the permittivity and the bonds.", "properties": {}}, "caveats": ["By our own rule, a cell is partly crystallised if its cations' strongest Bragg peak is over half a perfect crystal's. Glassy ones have 0.15 to 0.4 of it, and some lie between.", "The hybrid's gaps of these glasses can miss those of real films by about 2 eV either way. Silica's is 9.9 eV against a measured 8.9 (Afanas'ev and Stesmans, 2000)."], "quench_ps": 13.8, "partly_crystallised": false, "density_g_cm3": 3.217, "optical_permittivity_zz": 3.78, "gap_ev": {"r2scan": 3.376, "hse06": 4.623, "dielectric_dependent_pbe0": 5.538, "dielectric_dependent_pbe0_with_vibrations": 5.494}, "cations": {"Al": {"anions_around": 4.65, "median_bond_angstrom": 1.811}, "Ti": {"anions_around": 5.5, "median_bond_angstrom": 1.93}}, "largest_force_left_ev_angstrom": 0.046, "structure_from_learned_potential": {"lattice_angstrom": [[11.11, 0.0, 0.0], [0.0, 11.11, 0.0], [0.0, 0.0, 11.11]], "sites_fractional": [["Al", 0.1509, 0.857, 0.3113], ["O", 0.717, 0.4175, 0.3246], ["O", 0.6133, 0.6714, 0.8732], ["Ti", 0.6741, 0.5196, 0.9481], ["O", 0.8441, 0.792, 0.0443], ["Ti", 0.4584, 0.002, 0.9247], ["O", 0.5219, 0.803, 0.2134], ["O", 0.4964, 0.7875, 0.464], ["Ti", 0.8454, 0.0978, 0.5566], ["O", 0.5229, 0.4033, 0.4875], ["O", 0.9288, 0.35, 0.3926], ["O", 0.2917, 0.7672, 0.1028], ["O", 0.2007, 0.2046, 0.3569], ["Ti", 0.6702, 0.3936, 0.5874], ["O", 0.7683, 0.4447, 0.0784], ["Al", 0.9142, 0.8692, 0.9022], ["O", 0.303, 0.8673, 0.587], ["Ti", 0.2951, 0.2766, 0.6887], ["O", 0.253, 0.1256, 0.592], ["O", 0.5591, 0.3339, 0.1601], ["Ti", 0.3855, 0.8751, 0.1691], ["O", 0.5704, 0.575, 0.3042], ["O", 0.7727, 0.2597, 0.5269], ["Ti", 0.7368, 0.5531, 0.2159], ["O", 0.4252, 0.2018, 0.7528], ["Al", 0.9997, 0.4567, 0.2976], ["O", 0.3225, 0.9695, 0.0165], ["Al", 0.2112, 0.8517, 0.9943], ["O", 0.0381, 0.5368, 0.8066], ["Ti", 0.3987, 0.304, 0.0874], ["O", 0.9244, 0.8015, 0.3766], ["O", 0.0169, 0.3338, 0.9482], ["Ti", 0.9464, 0.3407, 0.5674], ["Al", 0.0296, 0.0003, 0.1096], ["Ti", 0.6016, 0.694, 0.7142], ["O", 0.5892, 0.3807, 0.9318], ["Al", 0.932, 0.9635, 0.372], ["Al", 0.2145, 0.3634, 0.3086], ["O", 0.9088, 0.5703, 0.2362], ["O", 0.0586, 0.9003, 0.9887], ["O", 0.7974, 0.5254, 0.8445], ["O", 0.9127, 0.0327, 0.8505], ["Al", 0.4291, 0.5414, 0.5938], ["O", 0.7531, 0.867, 0.8638], ["O", 0.4737, 0.1715, 0.9856], ["Ti", 0.5623, 0.2311, 0.8433], ["Al", 0.3355, 0.7714, 0.4594], ["O", 0.0067, 0.1438, 0.0537], ["O", 0.9318, 0.2768, 0.7488], ["O", 0.1904, 0.2931, 0.8025], ["Al", 0.6836, 0.9588, 0.7595], ["Al", 0.6801, 0.7819, 0.9873], ["O", 0.0722, 0.7645, 0.2031], ["Al", 0.1068, 0.6782, 0.7977], ["O", 0.912, 0.9377, 0.5527], ["O", 0.5984, 0.0676, 0.8307], ["Al", 0.1369, 0.1176, 0.4806], ["O", 0.8408, 0.0948, 0.3937], ["O", 0.7774, 0.704, 0.6742], ["O", 0.0907, 0.9845, 0.4047], ["O", 0.0055, 0.1727, 0.5516], ["Ti", 0.7055, 0.291, 0.0853], ["Ti", 0.5996, 0.7381, 0.3384], ["O", 0.9694, 0.7537, 0.8033], ["O", 0.3332, 0.6107, 0.4862], ["O", 0.7931, 0.2278, 0.1976], ["O", 0.6358, 0.3108, 0.7127], ["O", 0.7106, 0.0246, 0.6175], ["Ti", 0.1456, 0.6088, 0.5163], ["Al", 0.5994, 0.9092, 0.5249], ["O", 0.3684, 0.3728, 0.2717], ["O", 0.0925, 0.3723, 0.1979], ["O", 0.342, 0.4212, 0.6447], ["O", 0.4042, 0.0657, 0.2474], ["O", 0.4301, 0.6731, 0.7027], ["Ti", 0.8855, 0.591, 0.7249], ["O", 0.9773, 0.6449, 0.5648], ["Al", 0.2541, 0.1135, 0.2297], ["Al", 0.3147, 0.7816, 0.7246], ["O", 0.2423, 0.2188, 0.1122], ["Al", 0.0953, 0.2769, 0.0704], ["O", 0.6238, 0.9681, 0.3671], ["Al", 0.78, 0.2612, 0.355], ["O", 0.5929, 0.5483, 0.6282], ["O", 0.6048, 0.2235, 0.3619], ["O", 0.0786, 0.4107, 0.6156], ["O", 0.4801, 0.0338, 0.5304], ["Ti", 0.9132, 0.7647, 0.2011], ["O", 0.5851, 0.8567, 0.6816], ["O", 0.7487, 0.7171, 0.2624], ["Ti", 0.5361, 0.4008, 0.3253], ["O", 0.1594, 0.7427, 0.4322], ["O", 0.6634, 0.6349, 0.0744], ["O", 0.7554, 0.213, 0.9431], ["O", 0.1658, 0.9877, 0.1935], ["Ti", 0.8676, 0.7778, 0.5325], ["O", 0.7123, 0.7925, 0.4795], ["O", 0.8289, 0.4638, 0.615], ["Al", 0.0566, 0.3776, 0.7979], ["O", 0.3117, 0.8569, 0.3237], ["O", 0.2238, 0.7669, 0.8614], ["Al", 0.3607, 0.0103, 0.6328], ["O", 0.1947, 0.6699, 0.6672], ["O", 0.1355, 0.4834, 0.3862], ["O", 0.3476, 0.4134, 0.0055], ["Ti", 0.9127, 0.1877, 0.8963], ["O", 0.3789, 0.9435, 0.7812], ["O", 0.5496, 0.8883, 0.9956], ["Ti", 0.5212, 0.0847, 0.3705], ["O", 0.9208, 0.9483, 0.2112]]}, "structure_after_r2scan": {"lattice_angstrom": [[11.026, 0.05, -0.516], [0.05, 10.679, -0.099], [-0.516, -0.099, 11.496]], "sites_fractional": [["Al", 0.1469, 0.8612, 0.3161], ["O", 0.712, 0.4188, 0.3259], ["O", 0.5986, 0.6599, 0.8802], ["Ti", 0.6731, 0.511, 0.9476], ["O", 0.8458, 0.7829, 0.0411], ["Ti", 0.4716, 0.0032, 0.9347], ["O", 0.5079, 0.8162, 0.2099], ["O", 0.5026, 0.7866, 0.4649], ["Ti", 0.8598, 0.0907, 0.566], ["O", 0.5276, 0.4245, 0.4887], ["O", 0.927, 0.3472, 0.3808], ["O", 0.2705, 0.7665, 0.1047], ["O", 0.1998, 0.2131, 0.3534], ["Ti", 0.6771, 0.3906, 0.5927], ["O", 0.7505, 0.4274, 0.0847], ["Al", 0.9096, 0.8469, 0.9054], ["O", 0.3182, 0.8784, 0.5932], ["Ti", 0.2804, 0.288, 0.6852], ["O", 0.2543, 0.1335, 0.5856], ["O", 0.5476, 0.3545, 0.1589], ["Ti", 0.3615, 0.8809, 0.1799], ["O", 0.5634, 0.5854, 0.2986], ["O", 0.7826, 0.2663, 0.5214], ["Ti", 0.717, 0.5529, 0.2141], ["O", 0.4202, 0.1828, 0.7391], ["Al", 0.9926, 0.4567, 0.2925], ["O", 0.3328, 0.9682, 0.0192], ["Al", 0.215, 0.8534, 0.9832], ["O", 0.0514, 0.5199, 0.7917], ["Ti", 0.3892, 0.31, 0.0861], ["O", 0.9173, 0.8152, 0.3731], ["O", 0.0147, 0.3302, 0.9359], ["Ti", 0.9535, 0.3468, 0.5456], ["Al", 0.0238, 0.9938, 0.1043], ["Ti", 0.6244, 0.704, 0.7301], ["O", 0.5685, 0.3876, 0.9085], ["Al", 0.923, 0.9766, 0.3471], ["Al", 0.2138, 0.3744, 0.3059], ["O", 0.8954, 0.5714, 0.2325], ["O", 0.0571, 0.8978, 0.9842], ["O", 0.801, 0.5308, 0.856], ["O", 0.8672, 0.0116, 0.8526], ["Al", 0.445, 0.5429, 0.5985], ["O", 0.7451, 0.8228, 0.8495], ["O", 0.5004, 0.1802, 0.9937], ["Ti", 0.5638, 0.2308, 0.8261], ["Al", 0.3417, 0.7789, 0.4694], ["O", 0.9943, 0.1434, 0.0491], ["O", 0.9362, 0.2376, 0.7461], ["O", 0.2092, 0.2861, 0.8152], ["Al", 0.7122, 0.9665, 0.7709], ["Al", 0.6804, 0.7716, 0.9861], ["O", 0.0635, 0.76, 0.2142], ["Al", 0.1228, 0.667, 0.7914], ["O", 0.9312, 0.933, 0.576], ["O", 0.6051, 0.0624, 0.8353], ["Al", 0.1392, 0.127, 0.4714], ["O", 0.828, 0.0888, 0.4009], ["O", 0.794, 0.7015, 0.6633], ["O", 0.0819, 0.9955, 0.3918], ["O", 0.0091, 0.176, 0.5377], ["Ti", 0.6721, 0.271, 0.0809], ["Ti", 0.5978, 0.7582, 0.3371], ["O", 0.9807, 0.7373, 0.8125], ["O", 0.3352, 0.6117, 0.4932], ["O", 0.756, 0.2062, 0.1994], ["O", 0.6415, 0.2913, 0.7025], ["O", 0.7253, 0.0332, 0.6277], ["Ti", 0.1519, 0.6165, 0.5136], ["Al", 0.6055, 0.9134, 0.5331], ["O", 0.3637, 0.3784, 0.2701], ["O", 0.0832, 0.3781, 0.1936], ["O", 0.3612, 0.4234, 0.6573], ["O", 0.3967, 0.0721, 0.2521], ["O", 0.4482, 0.6818, 0.6987], ["Ti", 0.8866, 0.5847, 0.7436], ["O", 0.9847, 0.6328, 0.5402], ["Al", 0.2472, 0.1236, 0.2308], ["Al", 0.3274, 0.7885, 0.7264], ["O", 0.2341, 0.2215, 0.1096], ["Al", 0.0855, 0.2817, 0.0671], ["O", 0.6126, 0.9679, 0.374], ["Al", 0.7659, 0.2536, 0.3539], ["O", 0.6126, 0.5442, 0.6514], ["O", 0.5947, 0.2319, 0.3657], ["O", 0.1024, 0.3737, 0.622], ["O", 0.4848, 0.0436, 0.5356], ["Ti", 0.9043, 0.7573, 0.2042], ["O", 0.5992, 0.8661, 0.6805], ["O", 0.7376, 0.7254, 0.2588], ["Ti", 0.5322, 0.4121, 0.3277], ["O", 0.1606, 0.7575, 0.4403], ["O", 0.6567, 0.6307, 0.0735], ["O", 0.7509, 0.2292, 0.9352], ["O", 0.1646, 0.9881, 0.1927], ["Ti", 0.8791, 0.7755, 0.5269], ["O", 0.7193, 0.7995, 0.4775], ["O", 0.8466, 0.4537, 0.6288], ["Al", 0.0624, 0.3518, 0.792], ["O", 0.3084, 0.8594, 0.3328], ["O", 0.2372, 0.7676, 0.8567], ["Al", 0.3784, 0.0301, 0.6476], ["O", 0.2014, 0.6729, 0.6664], ["O", 0.1314, 0.4848, 0.3864], ["O", 0.3333, 0.4272, 0.0117], ["Ti", 0.8992, 0.1841, 0.8939], ["O", 0.3897, 0.9434, 0.7909], ["O", 0.5748, 0.8955, 0.0007], ["Ti", 0.5103, 0.09, 0.3821], ["O", 0.9127, 0.9551, 0.1959]]}, "run_times": ["r²SCAN and HSE06 on the channel's crystal in our DFT code (8 atoms): 52 s on 16 vCPUs (AMD EPYC).", "melt, quench and vibrations of the glass with PET-MAD, 6 runs (110 atoms): 818 to 1,363 s each on 4 vCPUs (Intel Xeon).", "r²SCAN relaxation of the glass in our DFT code, 6 runs (110 atoms): 114 to 442 s each on 16 vCPUs (AMD EPYC, Intel Xeon).", "levels of the glass in our DFT code, once with HSE06 and twice with dielectric-dependent PBE0, 6 runs (110 atoms): 258 to 387 s each on 16 vCPUs (AMD EPYC, Intel Xeon).", "melt and quench of the insulator on the channel with PET-MAD, 10 runs (265 atoms): 647 to 1,801 s each on 16 vCPUs (AMD EPYC, Intel Xeon).", "r²SCAN relaxation of the stack in our DFT code, 10 runs (265 atoms): 311 to 1,133 s each on 16 vCPUs (AMD EPYC, Intel Xeon)."]}